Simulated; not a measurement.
{"step": "Si• + HCl → Si–Cl + H", "site": "a dangling bond on Si, backed by two Si and one Ge (a centre of the Pb family)", "place": "0.9 Å into the Si₀.₅Ge₀.₅ from interface 1, strained Si₀.₅Ge₀.₅(001) under SiO₂", "stack": "SiO₂ on strained Si₀.₅Ge₀.₅(001)", "series": ["a molecule that passivates one dangling bond and frees an H atom (at H106, a dangling bond on Si, backed by two Si and one Ge (a centre of the Pb family)) in a stack of SiO₂ on strained Si₀.₅Ge₀.₅(001), by the molecule", "the step X• + HCl → X–Cl + H (X is the site's own atom), at the dangling bonds in a stack of SiO₂ on strained Si₀.₅Ge₀.₅(001)", "X• + HCl → X–Cl + H (X is the site's own atom), at the dangling bond that H106 leaves in a stack of SiO₂ on Si(001) (model 3), and in stacks of the same bonding, by the channel's share of Ge"], "model": "The clean cell has 208 atoms and is 10.9 × 10.9 Å in the plane. It repeats 18 Å of Si₀.₅Ge₀.₅ and 12 Å of amorphous SiO₂, with no vacuum. In the plane the Si₀.₅Ge₀.₅ has r²SCAN's lattice constant of Si (a = 5.444 Å). The alloy is ordered, but its atoms that bond to the film's anions are all Si, and so are those that bear H. Its band edges are those of a 16-atom cell, which in r²SCAN lay within 0.06 eV (about 10% of the gap) of the mean of six random 64-atom ones. The film is one small, fully bonded network of about 2.2 g/cm³, which stands in for the glass. The channel's atoms with one, two and three bonds to O number 2, 5 and 2 at interface 1, and 2, 5 and 0 at interface 2. The cell has the bonds of a model of SiO₂ on Si(001). That is one of 48 networks that were annealed by switching bonds under a model of springs, with six H atoms on chosen sorts of site. The learned potential PET-MAD relaxed the lowest, and r²SCAN chose among eight for a low energy, a clean gap, a small field in the channel and a usual density. The cell was aged until 47 anneals and pushes with PET-MAD proposed nothing that r²SCAN put 0.01 eV lower. r²SCAN then relaxed its atoms and its period. A real interface has many local structures, and this is only one. The disorder of so small a cell leaves a built-in field of about 0.5 V/nm in the film, in HSE06, which shifts its levels with depth.", "method": "Plane-wave PAW DFT in our DFT code, with waves that fade out about a cutoff of 510 eV and end at 561, the one k-point (¼, ¼, ¼) and 0.01 eV of Gaussian smearing. A model of springs sketched routes for this step, with its possible partners and the sides from which they meet. A learned potential followed those, and proposed 4 routes. The meta-GGA r²SCAN took a single point at each one's top, and relaxed the ends of each, with all atoms free in a fixed lattice. It ran a climbing-image nudged elastic band of five inner images on 3 of them, and the one with about the lowest top is given, with a preference for the named bonds and for low ends. The screened hybrid HSE06 then relaxed that route's ends and band again. The values in the double range-separated hybrid HISS and the long-range corrected hybrid LC-ωPBE are single points on HSE06's structures. The values in r²SCAN+rVV10 and the GGA RPBE are single points on r²SCAN's structures. The periodic images of each stage's fitted dipole are removed by this study's own model of layered dielectrics. Every functional's start, top and end were solved with a search for lower electronic states. This is one step at one site of one model, and another mechanism can be lower. The energies have no vibrations, tunnelling or temperature.", "known_errors": "Against 10 measured activation energies of H₂'s reaction with dangling bonds and of the H's loss, with zero-point terms, HSE06 was 0.35 eV off on average (16% of their size). That missed our marks, but beat predicting no change between like cases. The others' mean misses were: HISS 0.36 eV (17%), r²SCAN 0.39 eV (18%). At the Si and Ge of a channel, its barriers counted from H₂ in the gas were on average 0.33 eV too low (21%), and its energies to free an H atom 0.48 eV too high (18%). Some of the measured barriers count from H₂ dissolved in the oxide, which could move that first error by 0.1 eV (6%) either way. Those are all in Si, SiGe, SiC or SiO₂, and no other material's, passivant's or step's energy was checked. In 162 cases drawn at random, a wider search from another seed found a top over 0.1 eV lower in r²SCAN for 11, by up to 1.05 eV (65% of its barrier). In 124 cases, VASP's r²SCAN barrier on the same structures differed by 0.01 eV on average (0.9%). A site alone was relaxed once from the clean stack's structure, with no search for lower forms. ", "notes": ["In HSE06 and r²SCAN the H that is given off ends bonded to Ge93, and not as a free atom.", "In r²SCAN another route's end, with the products placed otherwise, lies 0.08 eV under this one's, so the barrier from there is that much higher."], "conventions": "The reaction energy is the end's less the start's. Each is this route's own local minimum, with the reactants or the products side by side, and their lowest form can lie well under it. Atoms keep their numbers in the clean stack, but for added ones and the site's own H, which follow those, and z runs across the layers. Each near atom is given in one periodic image, so a bond may cross the cell's edge. An IAO charge is an atom's charge in our DFT code's intrinsic atomic orbitals.", "bonds_in_HSE06": {"broken": ["Si87–Ge93", "Cl209–H210"], "formed": ["Ge93–H210", "Si100–Cl209"]}, "barrier_eV": {"HSE06": 0.72, "HISS": 0.76, "LC-ωPBE": 0.82, "r²SCAN": 0.63, "r²SCAN+rVV10": 0.62, "RPBE": 0.65}, "reverse_barrier_eV": {"HSE06": 0.99, "HISS": 1.06, "LC-ωPBE": 1.11, "r²SCAN": 1.0, "r²SCAN+rVV10": 1.0, "RPBE": 0.95}, "reaction_energy_eV": {"HSE06": -0.28, "HISS": -0.29, "LC-ωPBE": -0.29, "r²SCAN": -0.37, "r²SCAN+rVV10": -0.37, "RPBE": -0.3}, "eV over the neutral dangling bond alone and HCl in the gas": {"start": {"HSE06": 0.58, "HISS": 0.51, "LC-ωPBE": 0.56, "r²SCAN": 0.35, "r²SCAN+rVV10": 0.07, "RPBE": 1.09}, "top": {"HSE06": 1.29, "HISS": 1.28, "LC-ωPBE": 1.38, "r²SCAN": 0.97, "r²SCAN+rVV10": 0.69, "RPBE": 1.74}, "end": {"HSE06": 0.3, "HISS": 0.22, "LC-ωPBE": 0.27, "r²SCAN": -0.03, "r²SCAN+rVV10": -0.31, "RPBE": 0.79}}, "eV over the neutral passivated site alone and a free H atom": {"start": {"HSE06": -0.17, "HISS": -0.11, "LC-ωPBE": -0.03, "r²SCAN": -0.3, "r²SCAN+rVV10": -0.36, "RPBE": -0.11}, "top": {"HSE06": 0.55, "HISS": 0.65, "LC-ωPBE": 0.78, "r²SCAN": 0.33, "r²SCAN+rVV10": 0.26, "RPBE": 0.55}, "end": {"HSE06": -0.45, "HISS": -0.41, "LC-ωPBE": -0.33, "r²SCAN": -0.67, "r²SCAN+rVV10": -0.74, "RPBE": -0.41}}, "reaction_energy_between_the_separated_parts_eV": {"HSE06": 0.75, "HISS": 0.63, "LC-ωPBE": 0.6, "r²SCAN": 0.65, "r²SCAN+rVV10": 0.43, "RPBE": 1.19}, "agreement_of_the_functionals": {"spread_of_the_barrier": "0.20 eV, or 28% of HSE06's barrier", "all_give_the_reaction_energy_one_sign": true}, "paths": {"HSE06": {"distance_along_it_angstrom": [0.0, 1.37, 2.56, 3.88, 5.13, 5.96, 6.93], "uncorrected_energy_eV": [0.0, 0.11, 0.71, 0.44, 0.33, 0.22, -0.28], "lengths_angstrom": {"Si87–Ge93": [2.39, 2.39, 2.4, 2.42, 2.42, 2.46, 3.32], "Ge93–H210": [5.84, 5.24, 4.9, 4.35, 3.2, 2.36, 1.56], "Si100–Cl209": [2.85, 2.84, 2.2, 2.07, 2.08, 2.08, 2.08], "Cl209–H210": [1.31, 1.29, 1.66, 2.54, 2.6, 2.69, 3.09]}}, "r²SCAN": {"distance_along_it_angstrom": [0.0, 0.67, 2.33, 3.31, 4.59, 5.83, 6.78], "uncorrected_energy_eV": [0.0, 0.05, 0.62, 0.43, 0.31, 0.16, -0.37], "lengths_angstrom": {"Si87–Ge93": [2.39, 2.39, 2.4, 2.42, 2.42, 2.47, 3.31], "Ge93–H210": [5.87, 5.65, 4.92, 4.68, 3.62, 2.36, 1.56], "Si100–Cl209": [2.87, 2.83, 2.22, 2.08, 2.09, 2.09, 2.09], "Cl209–H210": [1.32, 1.3, 1.66, 2.46, 2.61, 2.67, 3.1]}}}, "hydrogen's_vibrations_in_r²SCAN": {"moving_atoms_with_all_others_held": ["H210"], "harmonic_modes_per_cm": {"start": [467, 674, 2337], "top": ["351i", 337, 539], "end": [627, 706, 1937]}, "zero_point_energy_to_add_eV": {"barrier": {"H": -0.161, "D": -0.114}, "reverse_barrier": {"H": -0.148, "D": -0.105}, "reaction_energy": {"H": -0.013, "D": -0.009}}}, "rates": {"about": "Estimates as (kT/h) exp(−barrier/kT), with any zero-point term above, and with no entropy or tunnelling. They are for atoms that already lie as at that end, so the supply of a reactant isn't in them. A barrier under 0.15 eV has none, nor has a path with no top between its ends, or an end that is held or that lies over a dip. The isotope ratio is from the harmonic partition functions of the modes above. An error of 0.1 eV is a factor of 18 at 125 °C, and of 6 at 400 °C.", "forward at 125 °C": {"log10_per_second": {"HSE06": 5.8, "HISS": 5.3, "LC-ωPBE": 4.6, "r²SCAN": 7.0, "r²SCAN+rVV10": 7.1, "RPBE": 6.7}, "spread_in_decades": 2.5, "rate_over_that_with_D_for_every_moving_H": 3.7}, "forward at 400 °C": {"log10_per_second": {"HSE06": 9.0, "HISS": 8.7, "LC-ωPBE": 8.2, "r²SCAN": 9.6, "r²SCAN+rVV10": 9.7, "RPBE": 9.5}, "spread_in_decades": 1.5, "rate_over_that_with_D_for_every_moving_H": 2.2}, "reverse at 125 °C": {"log10_per_second": {"HSE06": 2.3, "HISS": 1.4, "LC-ωPBE": 0.7, "r²SCAN": 2.1, "r²SCAN+rVV10": 2.1, "RPBE": 2.8}, "spread_in_decades": 2.1, "rate_over_that_with_D_for_every_moving_H": 3.2}, "reverse at 400 °C": {"log10_per_second": {"HSE06": 6.8, "HISS": 6.3, "LC-ωPBE": 5.9, "r²SCAN": 6.8, "r²SCAN+rVV10": 6.8, "RPBE": 7.1}, "spread_in_decades": 1.2, "rate_over_that_with_D_for_every_moving_H": 2.0}}, "electrons_in_HSE06": {"gap of Si₀.₅Ge₀.₅, eV": 0.74, "start": {"iao_charges": {"Cl209": -0.23, "H210": 0.23, "Si100": -0.06}, "hirshfeld_spins": {"Si100": 0.51}, "localised orbitals over the valence edge of Si₀.₅Ge₀.₅": [{"eV": -0.2, "spin": "up", "filling": 1.0, "largest_shares": {"Si100": 0.32}}]}, "top": {"iao_charges": {"Cl209": -0.18, "H210": 0.01, "Si100": 0.15}, "hirshfeld_spins": {"H210": 0.41, "Si100": 0.17, "Cl209": 0.16}, "localised orbitals over the valence edge of Si₀.₅Ge₀.₅": [{"eV": -0.65, "spin": "up", "filling": 1.0, "largest_shares": {"H210": 0.27, "Si100": 0.12, "Cl209": 0.12}}]}, "end": {"iao_charges": {"Cl209": -0.27, "H210": -0.06, "Si100": 0.27}, "hirshfeld_spins": {"Si87": 0.43}, "localised orbitals over the valence edge of Si₀.₅Ge₀.₅": [{"eV": 0.49, "spin": "down", "filling": 0.0, "largest_shares": {"Si87": 0.35}}]}}, "ends_in_HSE06": {"start": [{"atom": "Cl209", "bonds_angstrom": {"H210": 1.314}}, {"atom": "H210", "bonds_angstrom": {"Cl209": 1.314}}, {"atom": "Si100", "bonds_angstrom": {"Si92": 2.282, "Si105": 2.293, "Ge93": 2.347}, "bond_angles_degrees": [103.6, 118.2, 119.3]}], "end": [{"atom": "Cl209", "bonds_angstrom": {"Si100": 2.076}}, {"atom": "H210", "bonds_angstrom": {"Ge93": 1.564}}, {"atom": "Si100", "bonds_angstrom": {"Cl209": 2.076, "Si105": 2.286, "Si92": 2.311, "Ge93": 2.383}, "bond_angles_degrees": [99.5, 99.8, 106.2, 108.6, 120.0, 120.3]}]}, "near_atoms_in_HSE06_angstrom": {"start": {"H210": [-0.72, -1.36, 0.6], "Cl209": [0.05, -1.8, -0.38], "O172": [1.98, -0.15, 1.39], "O192": [-2.05, -0.97, 1.42], "O197": [-2.35, 0.37, -0.8], "Si138": [-2.69, 0.4, 0.76], "O177": [-2.03, 1.73, 1.34], "O108": [-0.33, 1.7, -2.21], "Si97": [-1.82, 1.05, -2.18], "Si135": [2.97, -1.41, 1.3], "O107": [-1.54, -0.14, -3.24], "Si100": [1.55, -2.35, -2.73], "O174": [3.33, -1.97, -0.18], "Si134": [-2.69, -2.37, 1.98], "O203": [2.43, 3.01, -1.31], "O206": [2.31, -2.63, 2.13], "Si90": [0.41, 2.02, -3.7], "Si123": [3.72, 2.43, -0.54], "O171": [4.22, 1.05, -1.21], "Si105": [2.78, -3.28, -1.04], "O204": [-2.48, -3.63, 1.0], "O145": [-1.95, -2.63, 3.37], "Si98": [1.63, 3.64, -2.58], "O200": [2.2, -4.31, 0.11], "Ge93": [3.09, -0.94, -3.82], "O190": [-1.51, -4.68, -1.2], "Ge82": [1.57, 0.44, -5.1], "Si101": [4.74, 0.21, -2.51], "Si92": [0.22, -3.72, -3.98], "Si87": [4.35, -2.31, -5.3]}, "top, those over 0.1 Å from the start": {"H210": [0.0, 0.0, 0.0], "Cl209": [0.35, -1.12, -1.17], "O192": [-1.95, -1.04, 1.29], "O197": [-2.44, 0.35, -0.89], "Si138": [-2.62, 0.32, 0.71], "O177": [-1.96, 1.67, 1.27], "O108": [-0.41, 1.78, -2.23], "Si97": [-1.9, 1.11, -2.22], "O107": [-1.61, -0.01, -3.35], "Si100": [1.48, -2.37, -2.59], "Si134": [-2.57, -2.38, 1.95], "O145": [-1.82, -2.65, 3.34], "Ge93": [3.0, -0.96, -3.75]}, "end, those over 0.1 Å from the start": {"H210": [1.82, 0.45, -2.15], "Cl209": [-0.09, -1.7, -1.03], "O192": [-1.95, -0.99, 1.32], "O108": [-0.41, 1.79, -2.26], "O107": [-1.59, -0.03, -3.34], "Si100": [1.29, -2.42, -2.41], "Si134": [-2.57, -2.35, 1.94], "O171": [4.39, 1.1, -1.1], "Si105": [2.8, -3.37, -0.99], "O145": [-1.84, -2.63, 3.34], "O200": [2.27, -4.39, 0.18], "Ge93": [2.56, -0.53, -3.13]}}, "other_routes_in_r²SCAN": ["Its top lies 0.42 eV under the given one's, and in it Ge93–Si100 also breaks.", "Its top lies 0.10 eV over the given one's."], "run_times": ["r²SCAN relaxation in our DFT code (208 atoms): 57 s on 16 vCPUs (AMD EPYC).", "r²SCAN single point with a search for lower states in our DFT code, 3 runs (207 to 208 atoms): 104 to 194 s each on 16 vCPUs (AMD EPYC).", "sketches of the reaction's routes from a model of springs: 6 s on 2 vCPUs (Intel Xeon).", "searches for saddles and their ends with a learned potential, and not DFT (209 atoms): 66 s on one shared H100.", "r²SCAN single point in our DFT code, 4 runs (209 atoms): 80 to 142 s each on 16 vCPUs (AMD EPYC, Intel Xeon).", "r²SCAN relaxation of a reaction's end in our DFT code, 10 runs (207 to 209 atoms): 114 to 467 s each on 16 vCPUs (AMD EPYC, AMD EPYC 9755, Intel Xeon, Intel Xeon Platinum 8259CL).", "r²SCAN elastic band in our DFT code, 3 runs (209 atoms): 70 to 91 s each on one H100.", "r²SCAN single point with a search for lower states in our DFT code, 3 runs (209 atoms): 13 to 15 s each on one H100.", "HSE06 relaxation in our DFT code (208 atoms): 292 s on 16 vCPUs (AMD EPYC).", "HSE06 single point with a search for lower states in our DFT code, 2 runs (207 to 208 atoms): 30 to 31 s each on one H200.", "HSE06 relaxation of a reaction's end in our DFT code, 2 runs (209 atoms): 21 s each on one H100.", "HSE06 elastic band in our DFT code (209 atoms): 220 s on one H100.", "HSE06 single point with a search for lower states in our DFT code, 4 runs (208 to 209 atoms): 34 to 48 s each on one H100.", "HSE06 relaxation of a reaction's end in our DFT code (207 atoms): 18 s on one H200.", "HSE06 relaxation of a reaction's end in our DFT code (208 atoms): 505 s on 16 vCPUs (Intel Xeon 6975P-C).", "HISS single point with a search for lower states in our DFT code, 5 runs (208 to 209 atoms): 49 to 64 s each on one H100.", "HISS single point with a search for lower states in our DFT code (207 atoms): 57 s on one H200.", "RPBE single point with a search for lower states in our DFT code, 3 runs (209 atoms): 12 to 13 s each on one H100.", "RPBE single point with a search for lower states in our DFT code, 3 runs (207 to 208 atoms): 84 to 148 s each on 16 vCPUs (AMD EPYC, Intel Xeon).", "r²SCAN+rVV10 single point with a search for lower states in our DFT code, 3 runs (209 atoms): 13 to 15 s each on one H100.", "r²SCAN+rVV10 single point with a search for lower states in our DFT code, 3 runs (207 to 208 atoms): 103 to 170 s each on 16 vCPUs (AMD EPYC).", "LC-ωPBE single point with a search for lower states in our DFT code, 4 runs (208 to 209 atoms): 68 to 102 s each on one H100.", "LC-ωPBE single point with a search for lower states in our DFT code, 2 runs (207 to 208 atoms): 62 to 68 s each on one H200.", "r²SCAN displacements of hydrogen in our DFT code, 3 runs (209 atoms): 475 to 522 s each on 16 vCPUs (AMD EPYC 9755, Intel Xeon 6975P-C)."]}